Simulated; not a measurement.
{"formula": "Np2PuScP4", "space_group": "P2/m", "property": "band gap", "method": {"name": "HSE06, without phonons or spin–orbit coupling", "program": "dft", "known_error": "In our tests HSE06 closed several narrow gaps, of up to 0.3 eV, and an optical one of 0.75 eV. A zero can also be false where the real crystal has a lower symmetry."}, "notes": ["The run keeps the crystal's symmetry, so it could miss a gap that needs orbitals or charges to order.", "The remaining notes are on the crystal's structure and ground state.", "A partly filled 5f shell has several states in r²SCAN, and a calculation can end in one that is up to 0.1 eV per atom above the lowest, with another gap and another ranking of the magnetic orders. In our tests, r²SCAN's volumes for metals with moments on uranium, plutonium or americium ran from 6% too small to 15% too large.", "The ground state's moments on neptunium and plutonium are the spins alone, without the orbital moments that spin–orbit coupling brings. The real moments on neptunium and plutonium, and their order, may be quite different, and in many such metals they vanish.", "DFT can miss strong correlation in the 5f bands of neptunium and plutonium, so the real states at the Fermi level may be quite different.", "r²SCAN can give a metal moments that are too large, or that the real one lacks, and can choose the wrong order."], "caution": "The crystal's structure or ground state is in some doubt; see the notes after the results.", "values": {"band_gap_eV": 0.0}, "structure": {"cell": {"a": 6.917, "b": 3.976, "c": 6.959, "beta": 109.31}, "sites": [["Np", "1a", 0, 0, 0], ["Np", "1e", 0.5, 0.5, 0], ["Pu", "1f", 0, 0.5, 0.5], ["Sc", "1g", 0.5, 0, 0.5], ["P", "2m", 0.2549, 0, 0.7442], ["P", "2n", 0.2617, 0.5, 0.2617]], "relaxed_in": "r²SCAN", "starting_structure": "a calculated one from the Alexandria database"}, "ground_state": {"method": "r²SCAN", "program": "dft", "energy_above_hull_meV_per_atom": 0, "band_gap_eV": 0.0, "band_gap_with_spin_orbit_eV": 0.0, "magnetic_order": "ferrimagnetic", "kind_of_order_is_decided_in_this_method": false}, "notes_on_the_results": {"notes": ["Neither spin has a gap at the Fermi level in HSE06.", "The remaining notes are on the crystal's structure and ground state.", "The magnetic order is undecided, since the lowest states are too close to rank with confidence.", "Spin–orbit coupling takes the ground state's density of states at the Fermi level from 0.42 to 0.63 per eV per atom. So large a change may come from a sharp peak, and is then unreliable."]}, "run_times": {"this_property": ["HSE06 single point with band energies (8 atoms, 80 k-points, bands at 10 k-points, spin-polarised): 20 min on 16 vCPUs (Intel Xeon).", "PBEsol+U single point, 3 runs (8 atoms, 18 k-points, spin-polarised): 90 s to 1.9 min each on 4 vCPUs, summing to 4.9 min.", "PBEsol+U search for the lowest filling of the orbitals (8 atoms, 18 k-points, spin-polarised, light settings): 4.8 min on 4 vCPUs (Intel Xeon).", "HSE06 single point with band energies, with its SCF unconverged, 2 runs (8 atoms, 80 k-points, bands at 10 k-points, spin-polarised): 2.5 to 4.4 min each on 16 vCPUs (AMD EPYC).", "Together these used 7.9 vCPU-hours."]}}